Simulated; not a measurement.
{"formula": "AgCuAl2Se4", "space_group": "I-42m", "property": "lattice thermal conductivity", "of": {"temperature_K": 600}, "method": {"name": "the phonons' Boltzmann equation with three-phonon, four-phonon and isotope scattering, and wave-like tunnelling between branches, on forces from r²SCAN", "program": "The DFT code, phono3py 4.13 and FourPhonon 1.3, with our own scripts for the force constants", "known_error": "In our tests near 300 K, some in PBEsol, crystals that were too anharmonic for this method or had imaginary modes came out at 0.3 to 4 times the measured value."}, "notes": ["Ag and Cu are ordered here on sites with like surroundings, over which a real sample may mix them at random. The conductivity is the ordered model's. Scattering by disorder is left out, so the disordered alloy's may be several times lower, above all where it mixes unlike masses.", "Wavevectors q are in the reciprocal axes of the conventional cell.", "The remaining notes are on the crystal's structure and ground state.", "r²SCAN puts Cu's and Ag's filled d levels too high, so such a compound's gap is typically 0.6 to 1.1 eV too narrow, and can close."], "caution": "Some of these results are doubtful; see the notes after them.", "structure": {"cell": {"a": 5.595, "c": 11.775}, "sites": [["Ag", "2a", 0, 0, 0], ["Cu", "2b", 0, 0, 0.5], ["Al", "4d", 0, 0.5, 0.25], ["Se", "8i", 0.2346, 0.2346, 0.368]], "relaxed_in": "r²SCAN", "starting_structure": "a calculated one from the Alexandria database"}, "values": {"conductivity_W_per_m_K": null}, "ground_state": {"method": "r²SCAN", "program": "dft", "energy_above_hull_meV_per_atom": 34, "magnetic_order": "none"}, "notes_on_the_results": {"notes": ["The conductivity isn't settled, since in displacements as large as thermal motion's at 600 K the cubic forces are 30.7% of the harmonic ones, and we trust force constants of the lattice at rest only up to 30%. Its phonons' widths are on average 7.4% of their frequencies. The fitted force constants give no imaginary phonon.", "The solution itself came to 1.11 W/(m K), as a mean over directions. That and the figures below may be far off, and count as no values. In our tests, crystals that were too anharmonic mostly came out at 0.4 to 0.9 times their measured conductivities, but CuI at 4 times. The force constants were fitted to the forces in 140 randomly displaced supercells, with Born charges found by perturbation theory with r²SCAN.", "By direction, the solution came to 1.27 W/(m K) in the plane of a and b, and 0.81 along c.", "The heat capacity is 1.76 MJ/(m³ K). In displacements as large as classical thermal motion's, the cubic forces are 31% of the harmonic ones. The strongest bonds set that figure, which says little of a loosely held atom. Over all the modes, most of which carry little heat, the phonons' widths are on average 7.4% of their frequencies. Four-phonon collisions make 32% of the scattering of those that carry the heat.", "Half of the heat is carried by phonons below 33 cm⁻¹, and nine tenths below 138, in a spectrum that reaches 406 and whose widest gap runs from 209 to 306. Half is carried by free paths of over 11 nm, in modes that hold 0.70% of the heat capacity. Half is carried by phonons that are faster than 2.1 km/s, and half by those that live longer than 5.3 ps. These medians follow whichever modes still carry the heat, so more scattering can raise them.", "By frequency, in steps of 50 cm⁻¹ from zero, the shares of the heat are 58, 23, 10, 2, 0, 0 and 3%, with 4% above 350. By branch, counted from the lowest at each wavevector, the first 6 carry 24, 20, 14, 2, 2 and 2%, and the other 18 together 35%.", "These are the 8 modes with the largest shares of the heat on this mesh of 1,210 wavevectors, each with its number of equivalent wavevectors, its frequency, speed and lifetime, and their joint share: branch 3 at q = (1/11, 0, 0), ×4, 22 cm⁻¹, 4.0 km/s, 25 ps, 5.7%; branch 1 at q = (1/11, 0, 0), ×4, 13 cm⁻¹, 2.2 km/s, 72 ps, 5.1%; branch 1 at q = (1/11, 0, 1/5), ×8, 14 cm⁻¹, 1.7 km/s, 62 ps, 4.5%; branch 2 at q = (1/11, 0, 0), ×4, 14 cm⁻¹, 2.4 km/s, 42 ps, 3.4%; branch 1 at q = (1/11, 1/11, 0), ×4, 12 cm⁻¹, 1.6 km/s, 94 ps, 2.9%; branch 3 at q = (0, 0, 1/5), ×2, 24 cm⁻¹, 4.1 km/s, 22 ps, 2.8%; branch 2 at q = (1/11, 0, 1/5), ×8, 20 cm⁻¹, 2.2 km/s, 21 ps, 2.6%; branch 2 at q = (1/11, 1/11, 0), ×4, 20 cm⁻¹, 2.5 km/s, 32 ps, 2.5%. The modes nearest Γ also stand for the longer waves that the mesh misses, so their shares, and those of the lowest frequencies, depend on the mesh. The four-phonon rates are sampled at random, so the lifetime and share of a mode that is scattered mostly that way can be far off.", "It would be 43% higher without four-phonon scattering, the same with one isotope of each element, and the same by relaxation times, which treat every collision as resisting the flow. Tunnelling between modes gives 16% of it, or 0.18 W/(m K), which is left out of the shares of the heat above. Our own correction for the longest sound waves, which phono3py's mesh samples poorly, gives 13% of the conductivity. In grains of 100 nm, whose walls scatter every phonon, it is 0.87 W/(m K), or 78% as much. Of the heat in those grains, tunnelling aside, half is carried below 66 cm⁻¹ and nine tenths below 169, and the lowest three branches carry 46%. With the bulk crystal's tunnelling, the conductivity within such a grain is 1.02 W/(m K) along a, 1.02 along b and 0.59 along c. Tunnelling isn't calculated again for the mean values without four-phonon scattering, with one isotope of each element and in grains, but is held at 0.18 W/(m K).", "By the fitted force constants, the lowest optical mode at Γ is 55 cm⁻¹, moving the atoms mostly perpendicular to c, with 46% of its kinetic energy on Ag, 41% on Se and 12% on Al; and the lowest mode of the waves that double the cell, at q = (1/2, 1/2, 0), is 34 cm⁻¹, moving the atoms mostly perpendicular to c, with 54% of its kinetic energy on Ag, 32% on Se and 13% on Cu. Under 40 cm⁻¹ the fit can be off by tens of cm⁻¹, and can hide a weak instability.", "At 600 K its phonons are strongly damped. Heat then also shifts their frequencies, which is left out, and can change the value by a third or more.", "A separate calculation of its harmonic spectrum, by frozen waves, found no imaginary mode at its own wavevectors."]}, "run_times": {"this_property": ["Drawing of randomly displaced supercells: 1 s on 4 vCPUs (AMD EPYC).", "r²SCAN single point, 82 runs: from 10 s (32 atoms, 12 k-points) to 34 s (40 atoms, 24 k-points) on 16 vCPUs (AMD EPYC), summing to 21 min.", "r²SCAN single point, 62 runs: from 19 s (24 atoms, 12 k-points) to 36 s (40 atoms, 6 k-points) on 4 vCPUs (AMD EPYC), summing to 28 min.", "r²SCAN DFPT permittivity and Born charges with their ground state (8 atoms, 147 k-points, 8×8×8 k-mesh for the density and further k-points of its own for the field's response): 34 s on 16 vCPUs (AMD EPYC).", "phono3py and FourPhonon, phonon Boltzmann transport with three-phonon scattering and randomly sampled four-phonon processes, after a fit of force constants to given forces (8 atoms, 1,210 three-phonon q-points): 2.3 min on 16 vCPUs (Intel Xeon).", "Together these used 8.2 vCPU-hours."]}}